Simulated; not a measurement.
{"formula": "CaMnCmTiO6", "space_group": "Pc", "property": "Bader charges", "method": {"name": "r²SCAN+U (U = 1.7 eV on Mn and 1.4 eV on Ti), with Bader's analysis of the density", "program": "our DFT code", "known_error": "In our tests on over 100 crystals, our DFT code's and VASP's mean charges of an element differed by 0.01 e in the median, and by about 0.3 e at most, in perchlorates, where our DFT code's match a calculation with all the electrons."}, "notes": ["A Bader charge is not an oxidation state: in a salt it's usually smaller, and in an alloy it also counts how the atoms share the space.", "Our own script averages the atoms' charges, and gives any maximum of the density on a bond between two like atoms of a non-metal or metalloid to those atoms.", "The values leave out spin–orbit coupling.", "The remaining notes are on the crystal's structure and ground state.", "Nearly all the compounds of Cm from which the hull is built are copies of like elements' compounds, so a missing competing phase is likelier than usual.", "In our tests on oxides, the gap in r²SCAN with a U missed measured ones by 0.5 eV on average, and was about as often too wide as too narrow.", "r²SCAN+U can choose the wrong magnetic order, or give one to a crystal that really has none."], "caution": "The crystal's structure or ground state is in some doubt; see the notes after the results.", "structure": {"cell": {"a": 5.443, "b": 5.638, "c": 9.244, "beta": 125.62}, "sites": [["Ca", "2a", 0, 0.1991, 0], ["Mn", "2a", 0.2626, 0.2451, 0.7508], ["Cm", "2a", 0.5229, 0.3086, 0.5005], ["Ti", "2a", 0.7608, 0.2429, 0.2494], ["O", "2a", 0.1037, 0.2229, 0.5059], ["O", "2a", 0.4198, 0.2719, 0.9949], ["O", "2a", 0.517, 0.0584, 0.2968], ["O", "2a", 0.6039, 0.4629, 0.7956], ["O", "2a", 0.9101, 0.0425, 0.7056], ["O", "2a", 0.9985, 0.4445, 0.2053]], "relaxed_in": "r²SCAN+U (U = 1.7 eV on Mn and 1.4 eV on Ti)", "starting_structure": "a guess, made by putting other elements into another crystal's structure, with its cell estimated from like compounds, by learned potentials and a fit to DFT's volumes"}, "values": {"mean_charges_e": {"Ca": 1.6, "Mn": 1.84, "Cm": 2.12, "Ti": 2.35, "O": -1.32}, "mean_basin_volumes_Å3": {"Ca": 11.4, "Mn": 7.6, "Cm": 16.1, "Ti": 6.7, "O": 12.2}}, "ground_state": {"method": "r²SCAN+U", "program": "our DFT code", "energy_above_hull_meV_per_atom": 26, "magnetic_order": "ferrimagnetic"}, "notes_on_the_results": {"notes": ["The remaining notes are on the crystal's structure and ground state.", "In rougher runs, whose k-points may differ, another magnetic order lies only 3.4 meV per Mn or Cm atom above the one that is given, and has a gap in r²SCAN+U that is about 0.8 eV wider."]}, "run_times": {"this_property": ["Our DFT code, r²SCAN+U single point with Bader charges (20 atoms, 192 k-points, spin-polarised): 2.3 min on 16 vCPUs (Intel Xeon)."]}}